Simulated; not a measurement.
{"formula": "MnCrO4", "space_group": "Cmcm", "property": "effective masses", "method": {"name": "r²SCAN+U without spin–orbit coupling or phonons, as the bare bands' conductivity masses, averaged over each edge's carriers at 300 K", "program": "The DFT code and BoltzTraP2 26.3.1", "known_error": "We have no test on magnets, whose masses depend strongly on the functional and the U."}, "notes": ["A carrier's mass is the harmonic mean over directions.", "The distance to the next band is the least at one k-point, among the states within 0.1 eV of the edge.", "A density-of-states mass is that of one band with both spins which would hold as many carriers.", "The moments are held in their order, which a real crystal may have lost at 300 K. Another order, even of nearly the same energy, can halve or double a heavy mass.", "These masses can depend strongly on the U, and with the same U two codes differed by a quarter in one of our tests. Real carriers in such a crystal may hop as small polarons, which are left out.", "Coordinates of k are in the reciprocal axes of the conventional cell.", "The remaining notes are on the crystal's structure and ground state.", "A real form can lie above another if it is made at high pressure or temperature. DFT can also misrank two forms, as r²SCAN puts rutile above anatase, and hcp Co above bcc.", "In our tests on oxides, the gap in r²SCAN with a U missed measured ones by 0.5 eV on average, and was about as often too wide as too narrow.", "r²SCAN+U can choose the wrong magnetic order, or give one to a crystal that really has none."], "caution": "Some of these results are doubtful; see the notes after them.", "values": {"electron_mass_mₑ": 0.99, "electron_masses_by_direction_mₑ": {"along b": 0.68, "along a": 1.1, "along c": 1.5}, "electron_density_of_states_mass_mₑ": 0.6, "effective_density_of_conduction_states_at_300_K_per_cm3": 1.2e+19, "conduction_bottom_at": "zone-boundary point k = (0, 1, 0)", "distance_to_the_next_conduction_band_of_its_spin_eV": 0.36, "distance_to_the_conduction_bottom_of_the_other_spin_eV": 0.57, "hole_mass_mₑ": 2.2, "hole_masses_by_direction_mₑ": {"along c": 1.4, "along a": 2.2, "along b": 5.6}, "hole_density_of_states_mass_mₑ": 1.4, "effective_density_of_valence_states_at_300_K_per_cm3": 4.2e+19, "valence_top_at": "zone-boundary point k = (0, 1, 0)", "distance_to_the_next_valence_band_of_its_spin_eV": 0.22, "distance_to_the_valence_top_of_the_other_spin_eV": 1.92}, "structure": {"cell": {"a": 5.571, "b": 8.365, "c": 6.518}, "sites": [["Mn", "4a", 0, 0, 0], ["Cr", "4c", 0, 0.3584, 0.25], ["O", "8f", 0, 0.2457, 0.0475], ["O", "8g", 0.2502, 0.4713, 0.25]], "relaxed_in": "r²SCAN+U (U = 1.7 eV on Mn and 1 eV on Cr)", "starting_structure": "a measured one from the Crystallography Open Database"}, "ground_state": {"method": "r²SCAN+U", "program": "dft", "energy_above_hull_meV_per_atom": 68, "magnetic_order": "ferromagnetic"}, "notes_on_the_results": {"notes": ["The gap of these bands, 0.65 eV, is well under HSE06's, 1.41, but HSE06 can overstate the gaps of such compounds, so either may be the nearer.", "The remaining notes are on the crystal's structure and ground state.", "Another structure of this formula, one built by analogy with a form of MnMoO₄, in space group P2/c, lies 22 meV per atom below the crystal."]}, "run_times": {"this_property": ["r²SCAN+U single point with band energies, 5 runs (12 atoms, 240 k-points, spin-polarised): from 9 s (bands at 69 k-points) to 66 s (bands at 320 k-points) on 16 vCPUs (AMD EPYC), summing to 2.1 min.", "BoltzTraP2, band interpolation and Boltzmann transport (12 atoms, 4 bands, 458 irreducible k-points): 8 s on 4 vCPUs (AMD EPYC).", "Together these used 34 vCPU-minutes."]}}